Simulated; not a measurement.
{"series": "Core levels of the compounds M(OMe)4, as free molecules", "what_changes": "the central atom M", "about": "These values are gathered from the members' own records, and the series may have further members that aren't given here. A pair of members is compared in the methods that have both. The methods disagree on it if two put it in opposite orders, each by more than any stated margin, and it's otherwise too close to tell if one is within that margin. Signs are counted likewise. A percentage is null where the mean size is within the margin. Agreement between methods doesn't show that they're right.", "quantities": [{"quantity": "C 1s binding energy from the vacuum level, in eV", "methods_and_checks": ["Plane-wave PAW DFT in VASP 6.6.1, as the difference of total energies with and without a core hole, corrected on a surface for the hole's periodic images. Each functional takes the same structure, which r²SCAN+rVV10 in our DFT code relaxed, mostly from a learned potential's proposal. Each element's binding energies are tied to one measured line, so the functionals' agreement on their size shows little, and it's their changes between members that test them. The runs have a frozen core, and on our test molecules r²SCAN's 2p shifts of Al, Si, P and S were on average 6 to 7% larger than all-electron PySCF's, by up to 0.6 eV, and some metals' were off by as large a share or more. A small shift whose initial- and final-state parts nearly cancel can be off by a larger one. A member with unlike atoms of an element gives the sort that its note names. Unless the quantity names an element, that atom can be of another element from one member to the next, as the one that binds comes first. Outside metals each face has its own zero, its vacuum level, so a change of binding energy between faces includes that of their potentials, and spectra wouldn't show it as it stands. Members can differ in their site and coverage, and their own records have the known errors."], "members": [{"member": "Si(OMe)4", "note": "1s of C bonded to 3 H and O", "r²SCAN": 292.24, "HSE06": 292.26, "RPBE": 292.13, "PBEsol": 292.19}, {"member": "Ti(OMe)4", "note": "1s of C bonded to 3 H and O", "r²SCAN": 291.95, "HSE06": 291.99, "RPBE": 291.83, "PBEsol": 291.89}, {"member": "Ge(OMe)4", "note": "1s of C bonded to 3 H and O", "r²SCAN": 292.17, "HSE06": 292.2, "RPBE": 292.05, "PBEsol": 292.12}, {"member": "Zr(OMe)4", "note": "1s of C bonded to 3 H and O; its sort is unchecked against measurements", "r²SCAN": 291.9, "HSE06": 291.94, "RPBE": 291.8, "PBEsol": 291.86}, {"member": "Sn(OMe)4", "note": "1s of C bonded to 3 H and O", "r²SCAN": 292.08, "HSE06": 292.11, "RPBE": 291.96, "PBEsol": 292.02}, {"member": "Hf(OMe)4", "note": "1s of C bonded to 3 H and O; its sort is unchecked against measurements", "r²SCAN": 291.98, "HSE06": 292.01, "RPBE": 291.87, "PBEsol": 291.94}], "agreement": {"margin": 0.1, "all methods": {"on_each_member's_sign": {"agree": 6, "disagree": 0}, "on_each_pair's_order": {"agree": 9, "disagree": 0, "too_close_to_tell": 6}}, "HSE06 against r²SCAN": {"on_each_member's_sign": {"agree": 6, "disagree": 0}, "on_each_pair's_order": {"agree": 9, "disagree": 0, "too_close_to_tell": 6}, "mean_difference": 0.0317, "mean_absolute_difference_as_percent_of_the_mean_size": 0.0, "mean_absolute_difference_in_changes_between_members_as_percent_of_their_mean_size": 5.3}, "RPBE against r²SCAN": {"on_each_member's_sign": {"agree": 6, "disagree": 0}, "on_each_pair's_order": {"agree": 9, "disagree": 0, "too_close_to_tell": 6}, "mean_difference": -0.113, "mean_absolute_difference_as_percent_of_the_mean_size": 0.0, "mean_absolute_difference_in_changes_between_members_as_percent_of_their_mean_size": 5.7}, "PBEsol against r²SCAN": {"on_each_member's_sign": {"agree": 6, "disagree": 0}, "on_each_pair's_order": {"agree": 9, "disagree": 0, "too_close_to_tell": 6}, "mean_difference": -0.05, "mean_absolute_difference_as_percent_of_the_mean_size": 0.0, "mean_absolute_difference_in_changes_between_members_as_percent_of_their_mean_size": 6.5}}}, {"quantity": "O 1s binding energy from the vacuum level, in eV", "methods_and_checks": ["Plane-wave PAW DFT in VASP 6.6.1, as the difference of total energies with and without a core hole, corrected on a surface for the hole's periodic images. Each functional takes the same structure, which r²SCAN+rVV10 in our DFT code relaxed, mostly from a learned potential's proposal. Each element's binding energies are tied to one measured line, so the functionals' agreement on their size shows little, and it's their changes between members that test them. The runs have a frozen core, and on our test molecules r²SCAN's 2p shifts of Al, Si, P and S were on average 6 to 7% larger than all-electron PySCF's, by up to 0.6 eV, and some metals' were off by as large a share or more. A small shift whose initial- and final-state parts nearly cancel can be off by a larger one. A member with unlike atoms of an element gives the sort that its note names. Unless the quantity names an element, that atom can be of another element from one member to the next, as the one that binds comes first. Outside metals each face has its own zero, its vacuum level, so a change of binding energy between faces includes that of their potentials, and spectra wouldn't show it as it stands. Members can differ in their site and coverage, and their own records have the known errors."], "members": [{"member": "Si(OMe)4", "note": "1s of O bonded to C and Si", "r²SCAN": 538.0, "HSE06": 537.98, "RPBE": 537.89, "PBEsol": 538.11}, {"member": "Ti(OMe)4", "note": "1s of O bonded to C and Ti", "r²SCAN": 536.89, "HSE06": 536.91, "RPBE": 536.77, "PBEsol": 537.0}, {"member": "Ge(OMe)4", "note": "1s of O bonded to C and Ge", "r²SCAN": 537.83, "HSE06": 537.85, "RPBE": 537.72, "PBEsol": 537.94}, {"member": "Zr(OMe)4", "note": "1s of O bonded to C and Zr; its sort is unchecked against measurements", "r²SCAN": 536.77, "HSE06": 536.77, "RPBE": 536.66, "PBEsol": 536.89}, {"member": "Sn(OMe)4", "note": "1s of O bonded to C and Sn", "r²SCAN": 537.38, "HSE06": 537.4, "RPBE": 537.26, "PBEsol": 537.48}, {"member": "Hf(OMe)4", "note": "1s of O bonded to C and Hf; its sort is unchecked against measurements", "r²SCAN": 536.89, "HSE06": 536.87, "RPBE": 536.77, "PBEsol": 537.01}], "agreement": {"margin": 0.1, "all methods": {"on_each_member's_sign": {"agree": 6, "disagree": 0}, "on_each_pair's_order": {"agree": 13, "disagree": 0, "too_close_to_tell": 2}}, "HSE06 against r²SCAN": {"on_each_member's_sign": {"agree": 6, "disagree": 0}, "on_each_pair's_order": {"agree": 13, "disagree": 0, "too_close_to_tell": 2}, "mean_difference": 0.00333, "mean_absolute_difference_as_percent_of_the_mean_size": 0.0, "mean_absolute_difference_in_changes_between_members_as_percent_of_their_mean_size": 3.6}, "RPBE against r²SCAN": {"on_each_member's_sign": {"agree": 6, "disagree": 0}, "on_each_pair's_order": {"agree": 14, "disagree": 0, "too_close_to_tell": 1}, "mean_difference": -0.115, "mean_absolute_difference_as_percent_of_the_mean_size": 0.0, "mean_absolute_difference_in_changes_between_members_as_percent_of_their_mean_size": 1.0}, "PBEsol against r²SCAN": {"on_each_member's_sign": {"agree": 6, "disagree": 0}, "on_each_pair's_order": {"agree": 14, "disagree": 0, "too_close_to_tell": 1}, "mean_difference": 0.112, "mean_absolute_difference_as_percent_of_the_mean_size": 0.0, "mean_absolute_difference_in_changes_between_members_as_percent_of_their_mean_size": 1.4}}}]}